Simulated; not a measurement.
{"material": "Au(111) on MgF₂(110) (rutile structure)", "family": "metal films on oxides and halides", "design": {"metal": "Au(111)", "substrate": "MgF2(110)"}, "interface": "Au(111) on MgF₂(110) (rutile structure)", "metal_structure": "fcc", "model": "A clean film on a clean face, at 0 K. It is strained to a common cell with at least six of its atoms to a layer, and never to a smaller one or a multiple of that, even where the two lattices match, so it usually meets the face at many different sites. The work of adhesion is the work to part them, or twice the metal's surface energy if that is less. The contact angle follows from it by the Young–Dupré equation.", "method": "r²SCAN+rVV10 with PAW at 450 eV, in the DFT code. The learned potential PET-MAD searched for the face's reconstruction and the film's placing, and DFT relaxed the lowest that it found, with the ceramic's lower half held and the film's outer layers rigid. There is no dipole correction. Each material's crystal and surface energy, and an insulator's band edges, were calculated once beforehand, and aren't among this design's timed runs.", "check_against_measurements": {"summary": "The work of adhesion was compared with published wetting, mostly read at second hand (Harding 1970, Ogino 1973, Li 1992, Gladkikh 2015, and others). Nearly all is of liquid drops, whose works were divided by 0.78, the median ratio of the liquids' measured tensions to the calculated surface energies. On 46 pairs, changes were 0.73 J/m² off, against 0.84 for predicting none, but changes of substrate alone were no better than predicting none, and Fe, Co and Ni on silica came out about 1 J/m² too low. So the least change is supported only for a change of metal. A single contact angle, fitted to all pairs, does better, at 0.60. Pairs that reacted in the laboratory were left out, though some are allowed here, such as Ti on MgO. The angle was not scored, and the height and the barrier are unchecked. Three pairs that were found later, on Y₂O₃ and BaTiO₃, were missed by 0.4 to 0.6 J/m², and leave those figures nearly as they are. Only 16 of the listed crystals were compared, so the rest are unchecked, as are films of Sb, Bi and compounds.", "properties": {"work of adhesion": {"bar": "missed, with an error in a change of 0.73 J/m² where at most 0.45 was allowed, and 73% of signs right where 80% were needed", "least_change_taken_as_resolved": "0.8 J/m²"}}, "failed": {"a work of adhesion's change between two substrates": "an error in a change of 0.68 J/m², against a bar of 0.45 and 0.60 for predicting no change"}}, "known_limit": "The work to part is the strained film's, while the metal's surface energy is the unstrained one. The contact angle, the cap on the work of adhesion and any interface energy therefore mix the two, and may be biased where the strain changes the film's area by over 5%, as it does in this cell. The size of that bias wasn't calculated.", "work_of_adhesion_J_per_m2": 0.44, "work_to_part_J_per_m2": 0.44, "work_to_part_before_sides_relax_J_per_m2": 0.49, "work_to_part_by_PET_MAD_J_per_m2": 0.1, "given_back_as_sides_relax_J_per_m2": {"film": 0.03, "ceramic": 0.03}, "contact_angle_degrees": 130, "metal_surface_energy_J_per_m2": 1.22, "ceramic_surface_energy_mean_of_both_faces_J_per_m2": 0.91, "first_layer_above_highest_ceramic_atom_angstrom": 2.42, "first_layer_to_nearest_ceramic_atom": {"Au–F": {"least_angstrom": 2.61, "mean_angstrom": 3.13, "film_atoms": 12, "film_atoms_near_the_least": 4, "near_means_within_angstrom": 0.35}, "Au–Mg": {"least_angstrom": 3.52, "mean_angstrom": 3.86, "film_atoms": 12, "film_atoms_near_the_least": 6, "near_means_within_angstrom": 0.35}}, "in_the_top_angstrom_of_a_cell_of_the_bare_face": "1 F", "area_angstrom2": 79.1, "film_principal_strains": [-0.033, -0.0633], "angle_as_laid_between_film_shortest_in_plane_bond_and_face_shortest_repeat_degrees": 23.2, "k_mesh": [4, 3, 1], "electron_barrier_with_HSE06_edges_eV": 3.73, "ceramic_HSE06_gap_on_its_mesh_eV": 9.54, "barrier_range_over_the_middle_atoms_eV": 1.17, "barrier_definition": "The bulk's HSE06 conduction edge, lined up on the electrostatic potential at the slab's middle atoms, less the slab's r²SCAN+rVV10 Fermi level. The range is the span of those atoms' line-ups. That span is between single sites of a thin, relaxed slab, and isn't the mean's error. In 173 test designs the innermost atoms alone moved the mean by at most about 0.25 eV.", "bulk_HSE06_and_r2SCAN_edges_seconds_on_16_CPUs": 7, "structure_relaxed_by_PET_MAD": {"cell_angstrom": [[-6.511, 3.038, 0.0], [-6.511, -9.115, 0.0], [0.0, 0.0, 30.326]], "elements": ["F", "F", "F", "F", "Mg", "Mg", "Mg", "Mg", "Mg", "Mg", "Mg", "Mg", "F", "F", "F", "F", "F", "F", "F", "F", "F", "F", "F", "F", "F", "F", "F", "F", "Mg", "Mg", "Mg", "Mg", "Mg", "Mg", "Mg", "Mg", "F", "F", "F", "F", "F", "F", "F", "F", "F", "F", "F", "F", "F", "F", "F", "F", "Mg", "Mg", "Mg", "Mg", "Mg", "Mg", "Mg", "Mg", "F", "F", "F", "F", "F", "F", "F", "F", "F", "F", "F", "F", "Au", "Au", "Au", "Au", "Au", "Au", "Au", "Au", "Au", "Au", "Au", "Au", "Au", "Au", "Au", "Au", "Au", "Au", "Au", "Au", "Au", "Au", "Au", "Au", "Au", "Au", "Au", "Au", "Au", "Au", "Au", "Au", "Au", "Au", "Au", "Au", "Au", "Au", "Au", "Au", "Au", "Au", "Au", "Au", "Au", "Au", "Au", "Au"], "positions_angstrom": [[-9.766, -6.081, 5.5], [-9.766, -3.042, 5.5], [-3.255, -0.004, 5.5], [-3.255, -3.042, 5.5], [-9.764, -4.561, 6.635], [-9.764, -1.523, 6.635], [-3.253, 1.515, 6.635], [-3.253, -1.523, 6.635], [-6.509, -6.079, 6.85], [-6.509, -3.041, 6.85], [-6.509, 3.035, 6.85], [-6.509, -0.003, 6.85], [-11.793, -4.56, 6.673], [-5.281, -4.56, 6.673], [-5.281, 1.516, 6.673], [-5.281, -1.522, 6.673], [-7.736, -4.56, 6.669], [-7.736, -1.522, 6.669], [-7.736, -7.598, 6.669], [-1.224, -1.522, 6.669], [-9.764, -6.079, 8.052], [-9.764, -3.04, 8.052], [-3.253, -0.002, 8.052], [-3.253, -3.04, 8.052], [-6.511, -6.077, 8.766], [-6.511, -3.039, 8.766], [-6.511, 3.038, 8.766], [-6.511, -0.0, 8.766], [-6.511, -4.557, 10.04], [-6.511, -1.519, 10.04], [-6.511, -7.596, 10.04], [-6.511, 1.519, 10.04], [-9.767, -6.076, 10.04], [-9.767, -3.038, 10.04], [-3.256, -0.0, 10.04], [-3.256, -3.038, 10.04], [-8.483, -4.557, 10.04], [-8.483, -1.519, 10.04], [-8.483, -7.596, 10.04], [-1.971, -1.519, 10.04], [-11.052, -4.557, 10.04], [-4.54, -4.557, 10.04], [-4.54, 1.519, 10.04], [-4.54, -1.519, 10.04], [-6.513, -6.077, 11.334], [-6.514, -3.038, 11.337], [-6.514, 3.037, 11.332], [-6.513, 0.0, 11.331], [-9.768, -6.076, 12.039], [-9.766, -3.037, 12.038], [-3.255, 0.002, 12.038], [-3.254, -3.036, 12.038], [-9.768, -4.556, 13.404], [-9.767, -1.516, 13.401], [-3.256, 1.521, 13.407], [-3.258, -1.517, 13.406], [-6.512, -6.074, 13.262], [-6.511, -3.037, 13.27], [-6.513, 3.038, 13.259], [-6.511, 0.002, 13.258], [-11.787, -4.558, 13.426], [-5.274, -4.557, 13.424], [-5.275, 1.522, 13.431], [-5.275, -1.517, 13.426], [-7.748, -4.556, 13.427], [-7.747, -1.516, 13.431], [-7.747, -7.595, 13.429], [-1.236, -1.519, 13.436], [-9.763, -6.072, 14.582], [-9.768, -3.036, 14.577], [-3.258, 0.001, 14.58], [-3.26, -3.04, 14.579], [-15.774, -7.262, 17.314], [-19.577, -4.48, 17.111], [-16.869, -4.732, 17.307], [-17.411, -9.541, 17.253], [-21.2, -6.758, 17.235], [-18.493, -7.011, 17.163], [-19.038, -11.824, 17.104], [-22.833, -9.034, 17.317], [-20.116, -9.29, 17.104], [-20.661, -14.101, 17.183], [-24.465, -11.315, 17.238], [-21.744, -11.568, 17.269], [-17.06, -6.323, 19.878], [-14.335, -6.573, 19.862], [-18.145, -3.79, 19.869], [-18.686, -8.6, 19.841], [-15.968, -8.854, 19.869], [-19.766, -6.068, 19.841], [-20.306, -10.877, 19.84], [-17.603, -11.131, 19.857], [-21.389, -8.347, 19.857], [-21.932, -13.157, 19.864], [-19.226, -13.408, 19.848], [-23.024, -10.625, 19.868], [-18.309, -5.39, 22.459], [-15.596, -5.643, 22.459], [-12.883, -5.896, 22.459], [-19.937, -7.669, 22.459], [-17.224, -7.922, 22.459], [-14.511, -8.175, 22.459], [-21.565, -9.947, 22.459], [-18.852, -10.2, 22.459], [-16.139, -10.454, 22.459], [-23.193, -12.226, 22.459], [-20.48, -12.479, 22.459], [-17.766, -12.732, 22.459], [-15.777, -7.247, 24.826], [-19.575, -4.462, 24.826], [-16.862, -4.715, 24.826], [-17.405, -9.525, 24.826], [-21.203, -6.74, 24.826], [-18.49, -6.994, 24.826], [-19.033, -11.804, 24.826], [-22.831, -9.019, 24.826], [-20.118, -9.272, 24.826], [-20.66, -14.083, 24.826], [-24.459, -11.298, 24.826], [-21.746, -11.551, 24.826]]}, "structure_relaxed_by_DFT": {"cell_angstrom": [[-6.511, 3.038, 0.0], [-6.511, -9.115, 0.0], [0.0, 0.0, 30.326]], "elements": ["F", "F", "F", "F", "Mg", "Mg", "Mg", "Mg", "Mg", "Mg", "Mg", "Mg", "F", "F", "F", "F", "F", "F", "F", "F", "F", "F", "F", "F", "F", "F", "F", "F", "Mg", "Mg", "Mg", "Mg", "Mg", "Mg", "Mg", "Mg", "F", "F", "F", "F", "F", "F", "F", "F", "F", "F", "F", "F", "F", "F", "F", "F", "Mg", "Mg", "Mg", "Mg", "Mg", "Mg", "Mg", "Mg", "F", "F", "F", "F", "F", "F", "F", "F", "F", "F", "F", "F", "Au", "Au", "Au", "Au", "Au", "Au", "Au", "Au", "Au", "Au", "Au", "Au", "Au", "Au", "Au", "Au", "Au", "Au", "Au", "Au", "Au", "Au", "Au", "Au", "Au", "Au", "Au", "Au", "Au", "Au", "Au", "Au", "Au", "Au", "Au", "Au", "Au", "Au", "Au", "Au", "Au", "Au", "Au", "Au", "Au", "Au", "Au", "Au"], "positions_angstrom": [[-9.766, -6.081, 5.5], [-9.766, -3.042, 5.5], [-3.255, -0.004, 5.5], [-3.255, -3.042, 5.5], [-9.764, -4.561, 6.635], [-9.764, -1.523, 6.635], [-3.253, 1.515, 6.635], [-3.253, -1.523, 6.635], [-6.509, -6.079, 6.85], [-6.509, -3.041, 6.85], [-6.509, 3.035, 6.85], [-6.509, -0.003, 6.85], [-11.793, -4.56, 6.673], [-5.281, -4.56, 6.673], [-5.281, 1.516, 6.673], [-5.281, -1.522, 6.673], [-7.736, -4.56, 6.669], [-7.736, -1.522, 6.669], [-7.736, -7.598, 6.669], [-1.224, -1.522, 6.669], [-9.764, -6.079, 8.052], [-9.764, -3.04, 8.052], [-3.253, -0.002, 8.052], [-3.253, -3.04, 8.052], [-6.511, -6.077, 8.766], [-6.511, -3.039, 8.766], [-6.511, 3.038, 8.766], [-6.511, -0.0, 8.766], [-6.511, -4.557, 10.04], [-6.511, -1.519, 10.04], [-6.511, -7.596, 10.04], [-6.511, 1.519, 10.04], [-9.767, -6.076, 10.04], [-9.767, -3.038, 10.04], [-3.256, 0.0, 10.04], [-3.256, -3.038, 10.04], [-8.483, -4.557, 10.04], [-8.483, -1.519, 10.04], [-8.483, -7.596, 10.04], [-1.971, -1.519, 10.04], [-11.052, -4.557, 10.04], [-4.54, -4.557, 10.04], [-4.54, 1.519, 10.04], [-4.54, -1.519, 10.04], [-6.509, -6.077, 11.336], [-6.512, -3.037, 11.332], [-6.51, 3.039, 11.333], [-6.51, -0.0, 11.333], [-9.766, -6.078, 12.011], [-9.765, -3.038, 12.012], [-3.253, -0.0, 12.011], [-3.254, -3.037, 12.011], [-9.764, -4.56, 13.377], [-9.766, -1.516, 13.378], [-3.251, 1.518, 13.383], [-3.254, -1.519, 13.383], [-6.506, -6.075, 13.297], [-6.515, -3.038, 13.287], [-6.509, 3.037, 13.288], [-6.506, 0.001, 13.288], [-11.778, -4.559, 13.398], [-5.267, -4.553, 13.39], [-5.265, 1.52, 13.388], [-5.269, -1.52, 13.394], [-7.753, -4.559, 13.39], [-7.752, -1.515, 13.394], [-7.749, -7.595, 13.396], [-1.24, -1.52, 13.389], [-9.762, -6.075, 14.544], [-9.766, -3.037, 14.54], [-3.253, -0.001, 14.546], [-3.254, -3.039, 14.546], [-15.698, -7.258, 17.134], [-19.511, -4.476, 16.752], [-16.81, -4.725, 17.139], [-17.357, -9.538, 17.089], [-21.119, -6.756, 16.993], [-18.432, -7.004, 16.879], [-18.974, -11.82, 16.766], [-22.764, -9.03, 17.148], [-20.044, -9.288, 16.765], [-20.589, -14.101, 16.888], [-24.411, -11.309, 16.996], [-21.659, -11.561, 17.068], [-17.008, -6.337, 19.636], [-14.277, -6.577, 19.616], [-18.093, -3.797, 19.63], [-18.634, -8.604, 19.612], [-15.912, -8.868, 19.627], [-19.71, -6.068, 19.604], [-20.25, -10.879, 19.602], [-17.552, -11.143, 19.622], [-21.331, -8.354, 19.609], [-21.874, -13.168, 19.621], [-19.171, -13.411, 19.607], [-22.971, -10.641, 19.621], [-18.372, -5.386, 22.15], [-15.659, -5.64, 22.15], [-12.946, -5.893, 22.15], [-20.0, -7.665, 22.15], [-17.287, -7.918, 22.15], [-14.574, -8.171, 22.15], [-21.628, -9.944, 22.15], [-18.914, -10.197, 22.15], [-16.201, -10.45, 22.15], [-23.255, -12.222, 22.15], [-20.542, -12.475, 22.15], [-17.829, -12.729, 22.15], [-15.84, -7.243, 24.517], [-19.638, -4.458, 24.517], [-16.925, -4.711, 24.517], [-17.468, -9.522, 24.517], [-21.266, -6.737, 24.517], [-18.553, -6.99, 24.517], [-19.095, -11.8, 24.517], [-22.894, -9.015, 24.517], [-20.181, -9.268, 24.517], [-20.723, -14.079, 24.517], [-24.522, -11.294, 24.517], [-21.808, -11.547, 24.517]]}, "run_times": ["search of a film's placings with PET-MAD (120 atoms): 85 s on 16 vCPUs (AMD EPYC).", "r²SCAN+rVV10 relaxation of a slab, 5 runs (48 to 120 atoms): 62 to 660 s each on 16 vCPUs (AMD EPYC, Intel Xeon).", "r²SCAN+rVV10 levels of a slab (120 atoms): 182 s on 16 vCPUs (AMD EPYC)."]}